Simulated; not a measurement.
{"formula": "V2GaAl2", "space_group": "C2/c", "property": "orbital make-up of the electronic states", "method": {"name": "r²SCAN, with Löwdin's projections of the states", "program": "our DFT code", "known_error": "In our tests on 61 crystals, our DFT code and VASP agreed within 0.05 eV on a centre and 1 point on a share nine times in ten, but another choice of orbitals often changes a share by 10 to 60% of itself, and typically moves a centre by 0.1 eV, or by 0.3 for an early metal's d and 0.7 for a metal's p."}, "notes": ["Our DFT code projects the states on free atoms' orbitals, made orthogonal by Löwdin's method, and our own script averages over energy, so counts and shares are approximate.", "A shell's centre is the mean energy of the middle 80% of its filled states, over all its element's atoms, and its marks are the means around their 10% and 90% points. Its count includes its share of the bonds, so a formally empty shell has one too.", "Energies are from the Fermi level, and states are counted down to −17 eV. A shell may have gaps between its marks, so its centre is a mean and needn't be a level. Weight in a distant band can pull a mark far out, and the centre too.", "Densities of states are of both spins, and are converged to about 5%, except beside narrow peaks and in dips. Those at the Fermi level are averaged over about 0.1 eV, so beside a steep edge they take in its tail.", "The rest of the states lies in shells that aren't named, such as most elements' outer s, or in no orbital, as between the atoms. Most metals' empty p shells aren't projected on, so their neighbours' counts and shares take in part of that weight."], "caution": "The crystal's structure or ground state is in some doubt; see the notes after the results.", "values": {"filled_shells": {"V 3d": {"electrons_per_atom": 4.0, "centre_eV": -1.72, "lower_mark_eV": -4.1, "upper_mark_eV": -0.5}, "Ga 4s": {"electrons_per_atom": 1.1, "centre_eV": -7.17, "lower_mark_eV": -10.0, "upper_mark_eV": -2.7}, "Ga 4p": {"electrons_per_atom": 2.4, "centre_eV": -3.97, "lower_mark_eV": -7.7, "upper_mark_eV": -1.4}, "Al 3p": {"electrons_per_atom": 2.3, "centre_eV": -3.9, "lower_mark_eV": -8.4, "upper_mark_eV": -1.1}}, "states_at_the_fermi_level_per_eV_per_atom": 0.43, "mean_states_per_eV_per_atom_in_ranges_from_the_fermi_level": {"−1.5 to 0 eV": 0.66, "−0.3 to 0 eV": 0.44, "0 to 0.3 eV": 0.53, "0 to 1.5 eV": 0.73}, "shares_at_the_fermi_level_percent": {"V 3d": 72, "Al 3p": 12, "Ga 4p": 7, "Ga 4s": 1, "the rest": 8}, "states_at_the_fermi_level_per_eV_per_atom_of_its_element": {"V 3d": 0.77, "Ga 4s": 0.023, "Ga 4p": 0.15, "Al 3p": 0.13}}, "structure": {"cell": {"a": 9.685, "b": 4.769, "c": 6.768, "beta": 109.84}, "sites": [["V", "8f", 0.0877, 0.157, 0.4402], ["Ga", "4e", 0, 0.6683, 0.25], ["Al", "8f", 0.2006, 0.347, 0.1542]], "relaxed_in": "r²SCAN", "starting_structure": "a calculated one from the Alexandria database"}, "ground_state": {"method": "r²SCAN", "program": "our DFT code", "energy_above_hull_meV_per_atom": 95, "magnetic_order": "antiferromagnetic"}, "notes_on_the_results": {"notes": ["Within 1.5 eV of the Fermi level the density of states, per eV and atom and averaged over about 0.1 eV, is highest (1.07) at −1.10 eV. It stays above half of that from −2.93 to −0.58 eV, which reaches beyond those 1.5 eV. Within 1.5 eV of the Fermi level it is lowest (0.31) at −0.45 eV.", "The remaining notes are on the crystal's structure and ground state.", "Only some starts reach its moments, and DFT often gives such a metal moments that the real one lacks, so this one's may not be real."]}, "run_times": {"this_property": ["Our DFT code, r²SCAN single point with density of states (20 atoms, 192 k-points, 1,232-point k-mesh for the density of states, spin-polarised): 98 s on 16 vCPUs (AMD EPYC)."]}}